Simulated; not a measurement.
{"formula": "Y2Ga3", "space_group": "Fdd2", "property": "relaxed structure and formation energy", "method": {"name": "r²SCAN", "program": "dft", "known_error": "On alloys and other crystals with few anions or none in our tests, it missed measured formation enthalpies by 0.05 eV per atom and volumes by 1.5% on average. Its competing phases and elements may have used any of our builds. Put on one zero, their energies agreed within 0.13 meV per atom in nine of ten, but about one magnetic run in fifty ended in another state."}, "notes": ["A learned potential took the relaxation's first steps, and DFT finished it. No distortion of lower symmetry was looked for, except any that an order of spins or orbitals brings, so the crystal may be unstable against one.", "The hull is built from a list of measured and predicted phases of these elements, in the same method. Most of those were relaxed by a learned potential and then loosely by DFT, which in a few left the potential's cell as it was.", "In our tests the cohesive energies of 22 transition metals missed by 0.4 eV per atom on average, and a compound carries its elements' errors in proportion.", "The states at the Fermi level are averaged over about 0.1 eV.", "A label such as Ga1 counts that element's sites, in the structure's order.", "The formation energy is relative to hcp Y (ferromagnetic in r²SCAN, unlike the real metal; the moments lower that metal by about 40 meV per Y atom) and α-Ga."], "structure": {"cell": {"a": 10.06, "b": 14.706, "c": 5.778}, "sites": [["Y", "16b", 0.0789, 0.1985, 0], ["Ga", "8a", 0, 0, 0.1799], ["Ga", "16b", 0.0708, 0.1205, 0.5029]], "relaxed_in": "r²SCAN", "before_relaxation": {"source": "a calculated one from the Alexandria database", "space_group": "Fdd2", "cell": {"a": 10.137, "b": 14.7, "c": 5.828}, "sites": [["Y", "16b", 0.0779, 0.1982, 0], ["Ga", "8a", 0, 0, 0.1706], ["Ga", "16b", 0.0702, 0.1196, 0.5032]]}}, "values": {"formation_energy_eV_per_atom": -0.703, "energy_above_hull_meV_per_atom": 66, "cohesive_energy_eV_per_atom": 4.05, "band_gap_eV": 0.0, "states_at_fermi_level_per_eV_per_atom": 0.62, "unenhanced_sommerfeld_coefficient_mJ_per_K2_per_mol_of_atoms": 1.46, "density_g_per_cm3": 6.01, "volume_Å3_per_atom": 21.37, "magnetic_order": "none", "dimensions_of_bonding": 3, "is_polar": true, "nearest_neighbours_Å": {"Ga–Ga": 2.66, "Y–Ga": 3.0}, "neighbours": {"Y": "9 Ga at 3.00 to 3.42 Å and 4 Y (2 at 3.62 and 2 at 3.63 Å)", "Ga1": "4 Ga (2 at 2.66 and 2 at 2.67 Å) and 6 Y (2 at 3.12, 2 at 3.20 and 2 at 3.42 Å)", "Ga2": "4 Ga (1 at 2.66, 1 at 2.67 and 2 at 2.90 Å) and 6 Y at 3.00 to 3.15 Å"}, "lowest_mixture_of_other_formulas": [{"formula": "YGa2", "space_group": "P6/mmm", "share_of_atoms": 0.6, "formation_energy_eV_per_atom": -0.773, "structure_is_from": "the Materials Project"}, {"formula": "YGa", "space_group": "Cmcm", "share_of_atoms": 0.4, "formation_energy_eV_per_atom": -0.764, "structure_is_from": "the Materials Project"}], "energy_above_that_mixture_meV_per_atom": 66}, "notes_on_the_results": {"notes": ["Another structure of this formula, one from Alexandria in space group Cmcm, lies 66 meV per atom below the crystal. That structure has a formation energy of −0.769 eV per atom and 22.1 Å³ per atom, and is listed with 10 atoms in its primitive cell. On its own mesh of k-points, that structure's gap is zero in r²SCAN.", "No lower state came from starting with parallel or opposed spins."]}, "run_times": {"relaxation_and_ground_state": ["The learned potential PET-MAD, first guess at the structure, which DFT may not use (10 atoms): 18 s on 4 vCPUs (Intel Xeon).", "r²SCAN single point, 6 runs (10 atoms): from 11 s (144 k-points, light settings) to 30 s (144 k-points, spin-polarised, light settings) on 4 vCPUs, summing to 2.2 min.", "r²SCAN single point, 5 runs (spin-polarised, light settings): from 11 s (10 atoms, 144 k-points) to 16 s (20 atoms, 72 k-points) on 16 vCPUs, summing to 68 s.", "r²SCAN relaxation (10 atoms, 192 k-points, 5 steps): 10 s on 16 vCPUs (AMD EPYC).", "r²SCAN single point with band energies (10 atoms, 240 k-points, bands at 195 k-points): 15 s on 16 vCPUs (AMD EPYC).", "Together these used 35 vCPU-minutes."]}}